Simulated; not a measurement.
{"formula": "CaLaAuTe3", "space_group": "P2_1/m", "property": "refractive index and optical absorption", "method": {"name": "r²SCAN+rVV10 by independent particles, moved to HSE06's gap, without excitons, local fields, phonons or spin–orbit coupling", "program": "dft", "known_error": "In our tests on 54 crystals with direct gaps over 1.2 eV, it missed the refractive index measured below the gap by 3% on average, while Abbe numbers were about a quarter too high, and absorption near the edge was often only half the measured."}, "notes": ["If p, d or f levels of Au and Te form a band edge, spin–orbit coupling mixes them, which can brighten a weak or forbidden transition, though not one that parity forbids, and can shrink the spread between polarisations. r²SCAN+rVV10 misplaces the f levels of La, so the transitions from or to them are unreliable.", "Coordinates of k are in the reciprocal axes of the conventional cell.", "The remaining notes are on the crystal's structure and ground state.", "Without spin–orbit coupling, a narrow gap in r²SCAN+rVV10 of a compound of Sb, Te, Hg or Tl can be too wide as well as too narrow."], "caution": "Some of these results are doubtful; see the notes after them.", "structure": {"cell": {"a": 8.676, "b": 4.357, "c": 10.254, "beta": 101.86}, "sites": [["Ca", "2e", 0.2036, 0.25, 0.2774], ["La", "2e", 0.6841, 0.25, 0.1733], ["Au", "2e", 0.0914, 0.25, 0.5837], ["Te", "2e", 0.0553, 0.25, 0.8472], ["Te", "2e", 0.5902, 0.25, 0.8459], ["Te", "2e", 0.7304, 0.25, 0.4863]], "relaxed_in": "r²SCAN+rVV10", "starting_structure": "a calculated one from the Open Quantum Materials Database"}, "values": {"refractive_index_at_long_wavelengths": 3.01, "electronic_permittivity": 9.03, "refractive_index_at_589_nm": 3.58, "refractive_index_at_589_nm_by_polarisation": {"along b": 3.47, "at 22° from c": 3.48, "at 10° from a": 3.8}, "birefringence_at_long_wavelengths": 0.116, "birefringence_at_589_nm": 0.332, "abbe_number": null, "onset_of_direct_absorption_at_1_per_μm_eV": 1.59, "onset_above_band_gap_eV": 0.72, "onset_of_direct_absorption_at_10_per_μm_eV": 2.33, "direct_absorption_at_589_nm_per_μm": 5.7, "efficiency_of_an_ideal_solar_cell_0.5_μm_thick_by_direct_absorption_percent": 18.5}, "ground_state": {"method": "r²SCAN+rVV10", "program": "dft", "energy_above_hull_meV_per_atom": 96, "magnetic_order": "none"}, "notes_on_the_results": {"notes": ["Every transition is moved up by 0.30 eV, which makes the least direct gap 0.92 eV, as in HSE06. The band gap in HSE06 is 0.88 eV, and without phonons nothing is absorbed between the two.", "The transition across r²SCAN+rVV10's least direct gap, at the zone-boundary point k = (0, 0, 0.5), is weak: its Kane energy 2|p|²/m is 0.04 eV, as a mean over polarisations. The first transition at that point whose mean Kane energy is 1 eV or more lies 0.81 eV higher.", "Direct absorption that is under 1 per μm, but can still matter in a thick piece, begins at the least direct gap of 0.92 eV.", "Some polarisation reaches 1 per μm at 1.09 eV, and at 2.01 eV all of them do, a spread of 0.92 eV. The first polarisation lies along b and the last along c, 90° apart. In between, the strongest absorption falls back to 1.5 per μm, at 1.55 eV.", "Up to 8 eV, the mean ε₂, smoothed by 0.1 eV, has a peak of 12 at 3.2 eV.", "Light of 589 nm lies above the direct gap, so the index there is the real part of a complex one, which we haven't tested and which can change fast with the wavelength. The mean index rises by 0.4858 from 656 to 486 nm, for an Abbe number of 5.3, which doesn't count, since the crystal absorbs at or near those wavelengths.", "Sunlight (AM1.5G) offers 52.1 mA/cm² above the band gap of 0.88 eV, of which a film 500 nm thick on a mirror, with no reflection at its front, absorbs 34.6. With only the radiative loss of a perfect absorber with that gap, a film's efficiency would be 18.5%.", "Spin–orbit coupling, which is left out, narrows the band gap by 0.11 eV, but hardly changes the least direct one.", "The onsets share the error of HSE06's gap. In our tests on 27 semiconductors to which it gave under 1 eV, HSE06 missed the measured gap by 0.2 eV on average."]}, "run_times": {"this_property": ["HSE06 single point with band energies (12 atoms, 48 k-points, bands at 2 k-points): 54 s on 32 vCPUs (Intel Xeon).", "r²SCAN+rVV10 single point with independent-particle optics (12 atoms, 80 k-points, 188 bands, k·p interpolation between the k-points): 4.5 min on 4 vCPUs (Intel Xeon).", "r²SCAN+rVV10 single point with independent-particle optics (12 atoms, 80 k-points, 1 k-point for the optics, 54 empty bands): 19 s on 16 vCPUs (Intel Xeon).", "Together these used 52 vCPU-minutes."]}}